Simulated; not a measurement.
{"material": "amorphous SiO₂/largely crystalline HfO₂ with an oxide layer of 75% Dy and 25% Al", "family": "dipole layers between amorphous silica and largely crystalline hafnia", "design": {"dopant": "Dy", "codopant": "Al", "share": 25}, "added_cations_1e14_per_cm2": {"Al": 1.81, "Dy": 5.44}, "method": "Learned potentials made this structure. NEP89 quenched the two films, and PET-MAD relaxed them, and then, with every mass set to 25 u, melted the middle of the stack at 5000 K, held it at 3200 K for 4.5 ps, cooled it to 1400 K in 9 ps and then to 100 K, and relaxed it. r²SCAN in our DFT code at 500 eV (PAW, Γ point, dipole correction) then relaxed it for up to 12 steps, towards 0.12 eV/Å. Atoms tagged 0 stayed where the potentials put them, and those tagged 2 moved as one body. The undoped stacks' and crystalline oxides' values were calculated beforehand in our DFT code, with the same PAW files. A threshold shift is the vacuum step of a blank, which is the same stack with a layer of HfO₂, less this stack's. The learned potential is poor for open 4f shells, so it melted Y in place of Dy, and only the DFT relaxation tells the two apart. There Dy is trivalent, with its 4f electrons held in the core, so their levels are left out of the gap.", "check_against_measurements": "This method missed its check: for six elements, differences between mean shifts were 0.32 V off, where 0.25 was allowed and predicting no change gives 0.44. That supports a large change's direction, and not its size. The other quantities are unchecked. Measured with Al alone, in other stacks: +40 mV for each 10¹⁴/cm² (Suarez-Segovia et al., IEEE Electron Device Letters), and +0.12 V for 0.56 nm of its oxide (Zheng et al., IEEE Transactions on Electron Devices, 2022). Measured with Dy alone, in other stacks: about −0.25 V from a 1 nm cap, of which an unknown share reached the interface (Van Elshocht et al., Journal of Vacuum Science and Technology B 27, 209, 2009).", "limits": "There is no silicon channel, gate metal or fixed charge, and the layer was put at the interface by hand. The potentials have no explicit long-range electrostatics. PET-MAD's energies favour large dipoles more than r²SCAN's do, so it probably exaggerates differences between layers. The slab's free faces can set its gap. The melt's height is fixed by an assumed volume for each oxide, which the added thickness mostly repeats.", "note": "This is one small glass. Its step scatters from glass to glass by 0.6 to 1.2 V, depending on the layer, so only the mean of many is a prediction. A state's shares are as our DFT code divides it among the atoms, and another division would give other shares.", "caution": "Some of these results are doubtful; see the notes after them.", "zero_of_the_shifts": "The blank only adds HfO₂ to HfO₂, which should shift nothing, yet its vacuum step lies 0.26 ± 0.05 V from that of the stack with no layer, for an unknown cause. So the zero of these shifts is unsure by about that much, and those from the blank were mostly more negative than the measured ones.", "threshold_shift_of_all_cells_V": {"mean": -0.287, "standard_error": 0.082, "cells": 128, "mean_from_the_stack_with_no_layer": -0.023}, "r2SCAN": {"vacuum_step_hafnia_less_silica_eV": -1.382, "slab_gap_eV": 4.401, "highest_filled_state_shares": {"O": 0.95, "Si": 0.03, "Hf": 0.0, "Al": 0.0, "Dy": 0.01}, "lowest_empty_state_shares": {"O": 0.4, "Si": 0.0, "Hf": 0.6, "Al": 0.0, "Dy": 0.0}, "threshold_shift_V": -0.036, "largest_force_left_eV_per_angstrom": 0.787, "dopants": {"Al": {"effective_coordination_number": 4.35, "oxygen_bond_angstrom": 1.788, "share_of_its_oxygens_on_Si": 0.56, "share_of_its_oxygens_on_Hf": 0.44}, "Dy": {"effective_coordination_number": 5.92, "oxygen_bond_angstrom": 2.312, "share_of_its_oxygens_on_Si": 0.52, "share_of_its_oxygens_on_Hf": 0.48}}, "Si_O_Si_bridges": 41, "oxygens_on_one_Si": 15, "O_O_bonds": 0}, "structure_from_the_learned_potentials": {"cell_angstrom": [10.5, 10.5, 29.0], "elements": "O O O O O O Si O O O O O Si Si O O Si O O Si O O Si Si O O O Si O Si Si O O O O O Si O O O Si O O Si Si Si O Si Si Si Si Si O O Si Si O O O O O Si O O Si O O O O O O O Hf O Hf Hf O Hf Hf Hf O Hf O O O O O O O Hf Hf O Hf Hf O O O O Hf O O O Hf O O O O Hf O O O O O Hf O O O Hf Hf Hf O Hf O O O Hf Hf O O O O O O O O O O Hf Hf O O O Hf O O O O O Al O O O O Dy O Dy Dy Dy O Dy O Al O Dy", "tags": "11011101000011110100001111110101011001101010001011111001111110011000000121112121222212212121211121221121211211122111211112222122112212222121112211111111111111111111", "positions_angstrom": [[9.241, 4.105, 10.935], [2.187, 0.098, 13.201], [5.738, 10.232, 6.367], [2.682, 5.607, 13.447], [6.824, 3.66, 14.965], [4.627, 1.967, 10.398], [6.43, 6.566, 7.595], [4.21, 3.754, 12.477], [1.25, 0.537, 7.48], [0.655, 1.933, 5.36], [3.642, 8.702, 6.805], [6.142, 5.999, 9.117], [6.976, 5.132, 15.551], [5.015, 6.676, 10.078], [10.066, 1.305, 9.152], [5.379, 8.569, 15.396], [0.728, 7.141, 7.996], [2.219, 1.846, 9.543], [9.621, 7.134, 5.449], [8.644, 1.46, 8.334], [10.139, 5.967, 7.753], [3.02, 0.403, 5.687], [4.027, 5.4, 12.567], [8.985, 1.15, 13.399], [7.06, 8.547, 12.995], [8.681, 1.826, 11.967], [9.428, 8.064, 11.441], [1.876, 6.326, 14.702], [0.461, 9.756, 5.254], [5.545, 7.93, 12.617], [0.999, 1.764, 8.516], [4.056, 5.725, 10.973], [2.16, 6.698, 7.344], [0.821, 7.37, 9.592], [6.631, 3.37, 11.446], [4.944, 6.432, 6.881], [1.363, 0.512, 5.863], [7.834, 2.397, 9.398], [7.773, 1.151, 14.42], [7.773, 0.113, 8.108], [3.572, 0.935, 9.707], [8.379, 9.39, 5.938], [0.388, 5.992, 11.822], [7.14, 9.61, 6.995], [4.124, 10.233, 6.744], [3.674, 7.267, 7.516], [5.276, 1.505, 12.909], [10.28, 2.947, 6.344], [0.461, 7.466, 11.158], [8.692, 8.571, 12.794], [2.808, 9.521, 12.148], [8.116, 2.934, 10.913], [0.959, 3.48, 12.479], [0.056, 8.493, 7.4], [9.87, 8.713, 5.948], [5.225, 2.627, 11.763], [9.299, 10.066, 13.046], [1.622, 8.413, 11.814], [2.708, 6.139, 16.059], [9.3, 4.612, 13.496], [10.335, 1.571, 14.244], [9.252, 5.818, 6.397], [8.962, 2.128, 6.882], [5.776, 7.73, 11.016], [10.27, 4.504, 12.165], [9.746, 4.379, 5.753], [3.961, 7.389, 9.111], [6.796, 8.162, 7.658], [7.65, 5.815, 6.802], [4.055, 0.388, 8.238], [0.745, 3.134, 7.66], [3.236, 10.226, 10.727], [5.377, 6.501, 22.216], [8.951, 4.038, 19.877], [5.467, 0.354, 18.259], [8.875, 5.447, 18.369], [5.376, 2.617, 23.689], [7.136, 8.193, 19.606], [3.626, 3.913, 23.319], [1.963, 0.349, 18.161], [1.877, 2.617, 23.691], [7.128, 9.164, 23.316], [0.127, 0.134, 21.93], [7.127, 2.663, 21.734], [5.153, 6.424, 13.181], [5.379, 7.869, 23.687], [5.376, 10.309, 23.741], [5.438, 9.333, 19.879], [3.625, 2.662, 21.734], [0.126, 7.965, 19.668], [3.627, 9.163, 23.316], [5.474, 0.756, 16.32], [7.124, 3.913, 23.319], [0.11, 2.819, 19.568], [10.473, 6.827, 18.041], [1.717, 3.06, 15.787], [3.627, 0.135, 21.927], [4.089, 2.748, 15.052], [8.875, 6.499, 22.217], [0.13, 7.913, 21.73], [10.438, 4.103, 17.82], [8.905, 1.503, 20.066], [0.127, 9.161, 23.318], [3.433, 1.798, 17.882], [3.628, 5.386, 21.93], [9.041, 9.269, 19.482], [5.323, 1.558, 19.959], [1.876, 6.499, 22.214], [7.017, 9.551, 17.954], [8.601, 5.135, 16.19], [7.265, 6.965, 17.996], [8.877, 7.868, 23.688], [8.876, 10.31, 23.746], [7.148, 2.94, 19.648], [3.769, 9.682, 18.073], [9.223, 9.803, 16.406], [0.128, 2.661, 21.737], [5.928, 1.881, 14.802], [8.795, 0.259, 18.133], [3.575, 2.978, 19.645], [0.111, 1.328, 18.034], [5.378, 1.25, 22.216], [3.628, 7.912, 21.732], [1.876, 5.059, 23.742], [5.376, 5.059, 23.743], [5.395, 5.538, 18.346], [1.877, 1.249, 22.218], [8.878, 2.618, 23.692], [0.412, 5.682, 15.02], [5.286, 4.08, 19.849], [8.873, 5.059, 23.745], [7.125, 5.385, 21.929], [1.896, 6.818, 20.068], [7.13, 7.914, 21.731], [1.876, 7.867, 23.686], [7.129, 0.137, 21.929], [1.878, 10.308, 23.744], [3.686, 8.266, 19.649], [0.126, 3.913, 23.321], [3.733, 4.248, 17.818], [5.462, 6.806, 20.048], [8.84, 6.748, 20.094], [8.879, 1.25, 22.22], [0.124, 5.385, 21.931], [1.665, 9.261, 19.366], [1.912, 1.48, 20.045], [5.688, 5.605, 16.356], [4.193, 8.846, 12.752], [9.21, 6.072, 14.519], [1.83, 4.0, 19.683], [7.264, 1.619, 18.108], [7.426, 6.396, 14.614], [1.798, 7.943, 14.57], [3.489, 8.343, 16.159], [9.387, 7.832, 14.099], [1.858, 5.591, 18.089], [10.163, 3.481, 15.611], [2.317, 2.322, 13.658], [7.117, 4.385, 18.22], [0.398, 9.674, 14.825], [3.802, 7.018, 18.121], [3.31, 3.055, 16.546], [1.834, 10.079, 16.348], [7.295, 8.355, 15.99]]}, "structure_after_r2SCAN": {"cell_angstrom": [10.5, 10.5, 29.0], "elements": "O O O O O O Si O O O O O Si Si O O Si O O Si O O Si Si O O O Si O Si Si O O O O O Si O O O Si O O Si Si Si O Si Si Si Si Si O O Si Si O O O O O Si O O Si O O O O O O O Hf O Hf Hf O Hf Hf Hf O Hf O O O O O O O Hf Hf O Hf Hf O O O O Hf O O O Hf O O O O Hf O O O O O Hf O O O Hf Hf Hf O Hf O O O Hf Hf O O O O O O O O O O Hf Hf O O O Hf O O O O O Al O O O O Dy O Dy Dy Dy O Dy O Al O Dy", "tags": "11011101000011110100001111110101011001101010001011111001111110011000000121112121222212212121211121221121211211122111211112222122112212222121112211111111111111111111", "positions_angstrom": [[9.375, 3.884, 10.881], [2.2, 0.01, 13.119], [5.738, 10.232, 6.367], [2.694, 5.394, 13.296], [7.213, 3.252, 14.798], [4.674, 1.9, 10.306], [6.43, 6.566, 7.595], [4.254, 3.618, 12.349], [1.25, 0.537, 7.48], [0.655, 1.933, 5.36], [3.642, 8.702, 6.805], [6.142, 5.999, 9.117], [7.191, 4.788, 15.315], [5.028, 6.691, 10.11], [10.063, 1.307, 9.15], [5.54, 8.265, 14.634], [0.728, 7.141, 7.996], [2.214, 1.813, 9.555], [9.621, 7.134, 5.449], [8.644, 1.46, 8.334], [10.139, 5.967, 7.753], [3.02, 0.403, 5.687], [4.061, 5.261, 12.437], [8.933, 0.798, 13.253], [7.215, 8.356, 12.954], [8.59, 1.635, 11.922], [9.472, 7.686, 11.356], [2.001, 6.166, 14.559], [0.461, 9.756, 5.254], [5.544, 7.79, 12.91], [0.999, 1.764, 8.516], [4.051, 5.625, 10.868], [2.16, 6.698, 7.344], [0.914, 7.342, 9.561], [6.692, 3.315, 11.444], [4.944, 6.432, 6.881], [1.363, 0.512, 5.863], [7.805, 2.376, 9.374], [7.66, 0.415, 14.146], [7.773, 0.113, 8.108], [3.561, 0.887, 9.693], [8.379, 9.39, 5.938], [0.6, 5.743, 11.664], [7.14, 9.61, 6.995], [4.124, 10.233, 6.744], [3.674, 7.267, 7.516], [5.272, 1.366, 12.774], [10.28, 2.947, 6.344], [0.551, 7.263, 11.109], [8.795, 8.346, 12.657], [2.812, 9.398, 12.082], [8.156, 2.822, 10.895], [1.065, 3.212, 12.451], [0.056, 8.493, 7.4], [9.87, 8.713, 5.948], [5.299, 2.528, 11.656], [9.494, 9.83, 12.734], [1.59, 8.31, 11.806], [2.924, 6.012, 15.855], [9.489, 4.45, 13.384], [10.132, 1.322, 14.216], [9.252, 5.818, 6.397], [8.962, 2.128, 6.882], [5.724, 7.635, 11.193], [10.443, 4.289, 12.063], [9.746, 4.379, 5.753], [3.961, 7.389, 9.111], [6.796, 8.162, 7.658], [7.65, 5.815, 6.802], [4.055, 0.388, 8.238], [0.745, 3.134, 7.66], [3.238, 10.16, 10.694], [5.581, 6.269, 21.926], [9.155, 3.804, 19.607], [5.649, 0.091, 18.01], [9.069, 5.219, 18.097], [5.58, 2.385, 23.399], [7.324, 7.93, 19.285], [3.83, 3.681, 23.029], [2.155, 0.138, 17.885], [2.081, 2.386, 23.401], [7.332, 8.932, 23.027], [0.331, -0.098, 21.641], [7.33, 2.432, 21.445], [5.182, 6.158, 13.154], [5.583, 7.638, 23.397], [5.58, 10.078, 23.451], [5.642, 9.103, 19.572], [3.829, 2.431, 21.444], [0.308, 7.762, 19.385], [3.831, 8.932, 23.027], [5.544, 0.265, 16.004], [7.328, 3.682, 23.029], [0.305, 2.605, 19.283], [10.652, 6.625, 17.771], [1.931, 2.814, 15.515], [3.831, -0.096, 21.637], [4.381, 2.614, 14.927], [9.079, 6.268, 21.927], [0.334, 7.682, 21.44], [10.659, 3.894, 17.562], [9.07, 1.272, 19.762], [0.331, 8.929, 23.028], [3.651, 1.581, 17.62], [3.832, 5.154, 21.64], [9.218, 9.04, 19.186], [5.526, 1.322, 19.694], [2.08, 6.268, 21.925], [7.194, 9.295, 17.622], [8.788, 4.888, 15.984], [7.425, 6.728, 17.649], [9.081, 7.637, 23.398], [9.08, 10.078, 23.456], [7.336, 2.698, 19.364], [3.936, 9.456, 17.812], [9.413, 9.573, 16.164], [0.332, 2.429, 21.447], [6.074, 1.569, 14.638], [8.971, 0.04, 17.862], [3.761, 2.764, 19.385], [0.29, 1.096, 17.762], [5.582, 1.018, 21.926], [3.832, 7.681, 21.442], [2.08, 4.827, 23.452], [5.58, 4.828, 23.454], [5.587, 5.296, 18.05], [2.08, 1.018, 21.928], [9.082, 2.387, 23.402], [0.562, 5.538, 14.938], [5.479, 3.848, 19.57], [9.077, 4.827, 23.455], [7.329, 5.154, 21.639], [2.113, 6.605, 19.76], [7.334, 7.682, 21.441], [2.08, 7.636, 23.396], [7.333, -0.094, 21.639], [2.082, 10.077, 23.454], [3.869, 8.029, 19.352], [0.33, 3.682, 23.031], [3.876, 4.058, 17.601], [5.676, 6.569, 19.767], [9.017, 6.524, 19.801], [9.083, 1.019, 21.93], [0.328, 5.154, 21.641], [1.83, 9.042, 19.062], [2.119, 1.251, 19.762], [5.837, 5.158, 16.064], [4.098, 8.68, 12.754], [9.374, 5.898, 14.404], [2.015, 3.779, 19.436], [7.402, 1.38, 17.784], [7.581, 6.118, 14.424], [1.929, 7.778, 14.432], [3.704, 8.215, 15.819], [9.502, 7.676, 14.02], [2.023, 5.385, 17.829], [10.351, 3.28, 15.312], [2.65, 2.176, 13.457], [7.319, 4.153, 17.981], [0.556, 9.529, 14.589], [4.088, 6.852, 17.799], [3.483, 2.871, 16.341], [2.069, 9.891, 16.07], [7.505, 8.297, 15.537]]}, "notes_on_the_results": {"known_limit": "Where our DFT code holds a lanthanide's 4f shell in the core, it uses pslibrary's PAW files with an added f projector. That projector was set by agreement with VASP, so a repeat in VASP isn't wholly independent. "}, "run_times": ["melt and quench of 2 cells with the learned potential PET-MAD, 64 runs (164 atoms): 2,226 to 5,604 s each on 4 vCPUs (AMD EPYC, Intel Xeon).", "r²SCAN relaxation in our DFT code, 128 runs (164 atoms): 126 to 999 s each on 16 vCPUs (AMD EPYC, Intel Xeon).", "HSE06 single point in our DFT code, 4 runs (164 atoms): 630 to 1,630 s each on 16 vCPUs (AMD EPYC, Intel Xeon)."]}